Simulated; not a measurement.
{"material": "Pd(001) on MgGa₂O₄(001) (spinel structure)", "family": "metal films on oxides and halides", "design": {"metal": "Pd(001)", "substrate": "MgGa2O4(001)"}, "interface": "Pd(001) on MgGa₂O₄(001) (spinel structure)", "metal_structure": "fcc", "model": "A clean film on a clean face, at 0 K. It is strained to a common cell with at least six of its atoms to a layer, and never to a smaller one or a multiple of that, even where the two lattices match, so it usually meets the face at many different sites. The work of adhesion is the work to part them, or twice the metal's surface energy if that is less. The contact angle follows from it by the Young–Dupré equation.", "method": "r²SCAN+rVV10 with PAW at 450 eV, in the DFT code. The learned potential PET-MAD searched for the face's reconstruction and the film's placing, and DFT relaxed the lowest that it found, with the ceramic's lower half held and the film's outer layers rigid. There is no dipole correction. Each material's crystal and surface energy, and an insulator's band edges, were calculated once beforehand, and aren't among this design's timed runs.", "check_against_measurements": {"summary": "The work of adhesion was compared with published wetting, mostly read at second hand (Harding 1970, Ogino 1973, Li 1992, Gladkikh 2015, and others). Nearly all is of liquid drops, whose works were divided by 0.78, the median ratio of the liquids' measured tensions to the calculated surface energies. On 46 pairs, changes were 0.73 J/m² off, against 0.84 for predicting none, but changes of substrate alone were no better than predicting none, and Fe, Co and Ni on silica came out about 1 J/m² too low. So the least change is supported only for a change of metal. A single contact angle, fitted to all pairs, does better, at 0.60. Pairs that reacted in the laboratory were left out, though some are allowed here, such as Ti on MgO. The angle was not scored, and the height and the barrier are unchecked. Three pairs that were found later, on Y₂O₃ and BaTiO₃, were missed by 0.4 to 0.6 J/m², and leave those figures nearly as they are. Only 16 of the listed crystals were compared, so the rest are unchecked, as are films of Sb, Bi and compounds.", "properties": {"work of adhesion": {"bar": "missed, with an error in a change of 0.73 J/m² where at most 0.45 was allowed, and 73% of signs right where 80% were needed", "least_change_taken_as_resolved": "0.8 J/m²"}}, "failed": {"a work of adhesion's change between two substrates": "an error in a change of 0.68 J/m², against a bar of 0.45 and 0.60 for predicting no change"}}, "warnings": ["This face is polar, so half of its outermost plane was moved to the slab's other side. A real one may be compensated otherwise."], "work_of_adhesion_J_per_m2": 1.14, "work_to_part_J_per_m2": 1.14, "work_to_part_before_sides_relax_J_per_m2": 1.34, "work_to_part_by_PET_MAD_J_per_m2": 0.78, "given_back_as_sides_relax_J_per_m2": {"film": 0.06, "ceramic": 0.14}, "contact_angle_degrees": 117, "metal_surface_energy_J_per_m2": 2.1, "ceramic_surface_energy_mean_of_both_faces_J_per_m2": 1.37, "first_layer_above_highest_ceramic_atom_angstrom": 2.22, "first_layer_to_nearest_ceramic_atom": {"Pd–Mg": {"least_angstrom": 2.74, "mean_angstrom": 3.38, "film_atoms": 9, "film_atoms_near_the_least": 4, "near_means_within_angstrom": 0.35}, "Pd–O": {"least_angstrom": 2.37, "mean_angstrom": 2.58, "film_atoms": 9, "film_atoms_near_the_least": 6, "near_means_within_angstrom": 0.35}, "Pd–Ga": {"least_angstrom": 2.5, "mean_angstrom": 2.99, "film_atoms": 9, "film_atoms_near_the_least": 3, "near_means_within_angstrom": 0.35}}, "in_the_top_angstrom_of_a_cell_of_the_bare_face": "8 O, 3 Mg and 4 Ga", "area_angstrom2": 69.2, "film_principal_strains": [0.0078, 0.0078], "angle_as_laid_between_film_shortest_in_plane_bond_and_face_shortest_repeat_degrees": 0.0, "k_mesh": [3, 3, 1], "electron_barrier_with_HSE06_edges_eV": 1.9, "ceramic_HSE06_gap_on_its_mesh_eV": 5.2, "barrier_range_over_the_middle_atoms_eV": 0.38, "barrier_definition": "The bulk's HSE06 conduction edge, lined up on the electrostatic potential at the slab's middle atoms, less the slab's r²SCAN+rVV10 Fermi level. The range is the span of those atoms' line-ups. That span is between single sites of a thin, relaxed slab, and isn't the mean's error. In 173 test designs the innermost atoms alone moved the mean by at most about 0.25 eV.", "bulk_HSE06_and_r2SCAN_edges_seconds_on_16_CPUs": 27, "structure_relaxed_by_PET_MAD": {"cell_angstrom": [[5.883, 5.883, 0.0], [-5.883, 5.883, 0.0], [0.0, 0.0, 25.605]], "elements": ["Mg", "O", "O", "O", "O", "Ga", "Ga", "Ga", "Ga", "O", "O", "O", "O", "Mg", "Mg", "O", "O", "O", "O", "Ga", "Ga", "Ga", "Ga", "O", "O", "O", "O", "Mg", "Mg", "O", "O", "O", "O", "Ga", "Ga", "Ga", "Ga", "O", "O", "O", "O", "Mg", "Mg", "O", "O", "O", "O", "Ga", "Ga", "Ga", "Ga", "O", "O", "O", "O", "Mg", "Pd", "Pd", "Pd", "Pd", "Pd", "Pd", "Pd", "Pd", "Pd", "Pd", "Pd", "Pd", "Pd", "Pd", "Pd", "Pd", "Pd", "Pd", "Pd", "Pd", "Pd", "Pd", "Pd", "Pd", "Pd", "Pd", "Pd", "Pd", "Pd", "Pd", "Pd", "Pd", "Pd", "Pd", "Pd", "Pd"], "positions_angstrom": [[-1.439, 1.466, 5.757], [0.004, 5.614, 5.52], [-0.006, 11.727, 5.5], [0.004, 2.979, 5.5], [-0.006, 9.092, 5.522], [-1.426, 10.294, 5.784], [-1.409, 4.402, 5.764], [1.422, 4.412, 5.784], [1.407, 10.305, 5.764], [3.06, 5.731, 5.735], [-3.066, 5.73, 5.709], [2.822, 3.096, 5.731], [-2.819, 3.093, 5.712], [1.44, 1.476, 5.753], [-0.002, 7.354, 6.497], [1.621, 4.428, 7.716], [-4.273, 4.397, 7.688], [4.261, 4.395, 7.716], [-1.611, 4.428, 7.688], [-2.91, 8.828, 7.816], [2.905, 8.835, 7.774], [-2.906, 5.873, 7.773], [2.908, 5.879, 7.814], [-1.558, 7.348, 7.798], [4.197, 7.361, 7.781], [-4.199, 7.348, 7.779], [1.556, 7.36, 7.799], [-0.0, 10.296, 8.787], [-0.0, 4.412, 8.787], [-2.907, 8.612, 9.788], [2.917, 8.729, 9.749], [-2.915, 5.98, 9.751], [2.91, 6.096, 9.786], [-4.425, 7.324, 9.731], [1.448, 7.391, 9.782], [-1.445, 7.318, 9.779], [-1.455, 1.5, 9.73], [-0.011, 2.802, 9.87], [0.018, 8.694, 9.994], [0.018, 0.135, 9.877], [-0.017, 6.016, 9.988], [2.934, 5.869, 11.787], [-2.939, 4.412, 10.96], [-1.346, 7.455, 11.928], [-1.355, 1.391, 11.748], [1.36, 1.557, 11.755], [1.354, 7.251, 11.919], [0.021, 11.775, 11.846], [-0.042, 5.837, 11.954], [-0.016, 2.933, 11.836], [0.055, 8.863, 11.96], [1.428, 4.36, 12.061], [1.282, 10.362, 12.044], [-1.425, 10.349, 12.064], [-1.273, 4.346, 12.032], [2.957, 2.955, 11.789], [1.942, 11.155, 14.19], [4.023, 9.336, 14.192], [0.052, 13.195, 14.224], [0.037, 9.169, 14.453], [2.041, 7.318, 14.177], [-1.834, 11.162, 14.24], [3.875, 13.224, 14.17], [5.884, 11.365, 14.444], [1.893, 15.272, 14.258], [1.984, 13.213, 16.146], [3.882, 11.265, 16.213], [5.891, 9.278, 16.253], [0.052, 11.248, 16.25], [2.052, 9.251, 16.221], [3.968, 7.312, 16.134], [-1.983, 9.263, 16.236], [0.021, 7.32, 16.304], [2.034, 5.395, 16.234], [1.989, 11.244, 18.159], [3.95, 9.283, 18.159], [0.028, 13.205, 18.159], [0.028, 9.283, 18.159], [1.989, 7.322, 18.159], [-1.933, 11.244, 18.159], [3.95, 13.205, 18.159], [5.911, 11.244, 18.159], [1.989, 15.166, 18.159], [1.989, 13.205, 20.105], [3.95, 11.244, 20.105], [5.911, 9.283, 20.105], [0.028, 11.244, 20.105], [1.989, 9.283, 20.105], [3.95, 7.322, 20.105], [-1.933, 9.283, 20.105], [0.028, 7.322, 20.105], [1.989, 5.361, 20.105]]}, "structure_relaxed_by_DFT": {"cell_angstrom": [[5.883, 5.883, 0.0], [-5.883, 5.883, 0.0], [0.0, 0.0, 25.605]], "elements": ["Mg", "O", "O", "O", "O", "Ga", "Ga", "Ga", "Ga", "O", "O", "O", "O", "Mg", "Mg", "O", "O", "O", "O", "Ga", "Ga", "Ga", "Ga", "O", "O", "O", "O", "Mg", "Mg", "O", "O", "O", "O", "Ga", "Ga", "Ga", "Ga", "O", "O", "O", "O", "Mg", "Mg", "O", "O", "O", "O", "Ga", "Ga", "Ga", "Ga", "O", "O", "O", "O", "Mg", "Pd", "Pd", "Pd", "Pd", "Pd", "Pd", "Pd", "Pd", "Pd", "Pd", "Pd", "Pd", "Pd", "Pd", "Pd", "Pd", "Pd", "Pd", "Pd", "Pd", "Pd", "Pd", "Pd", "Pd", "Pd", "Pd", "Pd", "Pd", "Pd", "Pd", "Pd", "Pd", "Pd", "Pd", "Pd", "Pd"], "positions_angstrom": [[-1.439, 1.466, 5.757], [0.004, 5.614, 5.52], [-0.006, 11.727, 5.5], [0.004, 2.979, 5.5], [-0.006, 9.092, 5.522], [-1.426, 10.294, 5.784], [-1.409, 4.402, 5.764], [1.422, 4.412, 5.784], [1.407, 10.305, 5.764], [3.06, 5.731, 5.735], [-3.066, 5.73, 5.709], [2.822, 3.096, 5.731], [-2.819, 3.093, 5.712], [1.44, 1.476, 5.753], [-0.002, 7.354, 6.497], [1.621, 4.428, 7.716], [-4.273, 4.397, 7.688], [4.261, 4.395, 7.716], [-1.611, 4.428, 7.688], [-2.91, 8.828, 7.816], [2.905, 8.835, 7.774], [-2.906, 5.873, 7.773], [2.908, 5.879, 7.814], [-1.558, 7.348, 7.798], [4.197, 7.361, 7.781], [-4.199, 7.348, 7.779], [1.556, 7.36, 7.799], [0.0, 10.296, 8.787], [0.0, 4.412, 8.787], [-2.915, 8.613, 9.777], [2.919, 8.732, 9.742], [-2.921, 5.976, 9.742], [2.914, 6.093, 9.776], [-4.428, 7.322, 9.731], [1.448, 7.39, 9.78], [-1.449, 7.318, 9.779], [-1.456, 1.501, 9.732], [-0.014, 2.801, 9.854], [0.016, 8.693, 9.958], [0.014, 0.138, 9.86], [-0.018, 6.016, 9.955], [2.93, 5.869, 11.775], [-2.942, 4.412, 10.961], [-1.349, 7.454, 11.879], [-1.357, 1.388, 11.738], [1.355, 1.557, 11.741], [1.35, 7.253, 11.875], [0.016, 11.77, 11.834], [-0.04, 5.839, 11.923], [-0.014, 2.942, 11.824], [0.044, 8.865, 11.927], [1.422, 4.365, 12.016], [1.271, 10.356, 12.006], [-1.425, 10.342, 12.026], [-1.271, 4.352, 12.0], [2.952, 2.954, 11.778], [1.94, 11.218, 14.179], [3.973, 9.336, 14.179], [0.009, 13.206, 14.215], [0.044, 9.195, 14.404], [2.029, 7.316, 14.167], [-1.872, 11.165, 14.237], [3.919, 13.209, 14.162], [5.904, 11.327, 14.393], [1.922, 15.213, 14.263], [1.981, 13.199, 16.129], [3.898, 11.269, 16.176], [5.883, 9.272, 16.208], [0.04, 11.25, 16.208], [2.047, 9.264, 16.179], [3.948, 7.315, 16.128], [-1.971, 9.246, 16.198], [0.031, 7.316, 16.242], [2.031, 5.384, 16.195], [1.988, 11.24, 18.094], [3.949, 9.278, 18.094], [0.027, 13.2, 18.094], [0.027, 9.278, 18.094], [1.988, 7.317, 18.094], [-1.934, 11.24, 18.094], [3.949, 13.2, 18.094], [5.91, 11.24, 18.094], [1.988, 15.162, 18.094], [1.988, 13.2, 20.04], [3.949, 11.24, 20.04], [5.91, 9.278, 20.04], [0.027, 11.24, 20.04], [1.988, 9.278, 20.04], [3.949, 7.317, 20.04], [-1.934, 9.278, 20.04], [0.027, 7.317, 20.04], [1.988, 5.356, 20.04]]}, "run_times": ["search of a film's placings with PET-MAD (92 atoms): 38 s on 16 vCPUs (Intel Xeon).", "r²SCAN+rVV10 relaxation of a slab, 5 runs (36 to 92 atoms): 39 to 449 s each on 16 vCPUs (AMD EPYC, Intel Xeon).", "r²SCAN+rVV10 levels of a slab (92 atoms): 63 s on 16 vCPUs (Intel Xeon)."]}